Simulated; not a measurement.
{"formula": "NaMgAlH6", "space_group": "P4_2nm", "property": "relaxed structure and formation energy", "method": {"name": "r²SCAN", "program": "dft", "known_error": "On compounds other than oxides and halides in our tests, it missed measured formation enthalpies by 0.06 eV per atom and volumes by 1.6% on average. Its competing phases and elements may have used any of our builds. Put on one zero, their energies agreed within 0.13 meV per atom in nine of ten, but about one magnetic run in fifty ended in another state."}, "notes": ["A learned potential took the relaxation's first steps, and DFT finished it. No distortion of lower symmetry was looked for, except any that an order of spins or orbitals brings, so the crystal may be unstable against one.", "The hull is built from a list of measured and predicted phases of these elements, in the same method. Most of those were relaxed by a learned potential and then loosely by DFT, which in a few left the potential's cell as it was.", "The formation energy leaves out zero-point energy, which matters with so much hydrogen.", "A label such as H1 counts that element's sites, in the structure's order.", "The formation energy is relative to bcc Na, hcp Mg, fcc Al and H₂ molecules.", "Our list of phases has no other structure of this formula, so none was compared.", "The gap in r²SCAN is typically 20 to 30% too narrow, by our tests."], "values": {"formation_energy_eV_per_atom": -0.188, "energy_above_hull_meV_per_atom": 39, "cohesive_energy_eV_per_atom": 2.45, "band_gap_eV": 3.41, "gap_is_direct": false, "least_direct_gap_eV": 3.56, "density_g_per_cm3": 1.47, "volume_Å3_per_atom": 10.07, "magnetic_order": "none", "dimensions_of_bonding": 3, "is_polar": true, "nearest_neighbours_Å": {"Al–H": 1.74, "Mg–H": 1.94, "Na–H": 2.08}, "neighbours": {"Na": "6 H (2 at 2.08, 2 at 2.16 and 2 at 2.17 Å) [NaH₆ octahedron, angles 72 to 102°]", "Mg": "6 H (2 at 1.94, 2 at 1.96 and 2 at 1.99 Å) [MgH₆ octahedron, angles 69 to 98°]", "Al": "6 H (4 at 1.74 and 2 at 1.76 Å) [AlH₆ octahedron, angles 79 to 94°]", "H1": "1 Al at 1.74 Å, 1 Mg at 1.96 Å and 1 Na at 2.08 Å", "H2": "1 Al at 1.76 Å, 1 Mg at 1.94 Å and 1 Na at 2.16 Å", "H3": "1 Al at 1.74 Å, 1 Mg at 1.99 Å and 1 Na at 2.17 Å"}, "shortest_distances_of_other_pairs_Å": {"Mg–Al": 2.96, "Na–Mg": 2.96, "Na–Al": 2.98}, "lowest_mixture_of_other_formulas": [{"formula": "NaAlH4", "space_group": "I4_1/a", "share_of_atoms": 0.667, "formation_energy_eV_per_atom": -0.208, "structure_is_from": "the Materials Project"}, {"formula": "MgH2", "space_group": "P4_2/mnm", "share_of_atoms": 0.333, "formation_energy_eV_per_atom": -0.265, "structure_is_from": "the Materials Project"}], "energy_above_that_mixture_meV_per_atom": 39}, "structure": {"cell": {"a": 4.514, "c": 8.9}, "sites": [["Na", "2a", 0, 0, 0], ["Mg", "2a", 0, 0, 0.3329], ["Al", "2a", 0, 0, 0.6656], ["H", "4c", 0.1744, 0.1744, 0.5148], ["H", "4c", 0.1985, 0.1985, 0.803], ["H", "4c", 0.2281, 0.2281, 0.1806]], "relaxed_in": "r²SCAN", "before_relaxation": {"source": "a calculated one from the Alexandria database", "space_group": "P4_2nm", "cell": {"a": 4.508, "c": 8.919}, "sites": [["Na", "2a", 0, 0, 0], ["Mg", "2a", 0, 0, 0.3334], ["Al", "2a", 0, 0, 0.6655], ["H", "4c", 0.1755, 0.1755, 0.5146], ["H", "4c", 0.1992, 0.1992, 0.8038], ["H", "4c", 0.2273, 0.2273, 0.1804]]}}, "notes_on_the_results": {"notes": ["Through its 6 H, Na shares edges with 1 Mg and 1 Al, and corners with 4 Mg and 4 Al. Through its 6 H, Mg shares edges with 1 Na and 1 Al, and corners with 4 Na and 4 Al. Through its 6 H, Al shares edges with 1 Na and 1 Mg, and corners with 4 Na and 4 Mg.", "No moments survive from a start with parallel spins.", "The band gap is indirect, from a point near k = (0.12, 0.12, 0.43) to Γ. The least direct gap lies at Γ. Here k is in the reciprocal axes of the conventional cell."]}, "run_times": {"relaxation_and_ground_state": ["The learned potential PET-MAD, first guess at the structure, which DFT may not use (18 atoms): 15 s on 4 vCPUs (AMD EPYC).", "r²SCAN single point, 2 runs (18 atoms): 16 s (75 k-points, spin-polarised) and 19 s (192 k-points) on 4 vCPUs (Intel Xeon).", "r²SCAN relaxation (18 atoms, 75 k-points, 5 steps): 14 s on 4 vCPUs (Intel Xeon).", "r²SCAN single point with band energies, 3 runs (18 atoms, 75 k-points): from 11 s (bands at 14 k-points) to 16 s (bands at 59 k-points) on 4 vCPUs (Intel Xeon), summing to 39 s.", "Together these used 6.9 vCPU-minutes."]}}